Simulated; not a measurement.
{"formula": "Sc2AgZn3", "space_group": "Pmm2", "property": "relaxed structure and formation energy", "method": {"name": "r²SCAN", "program": "dft", "known_error": "On alloys and other crystals with few anions or none in our tests, it missed measured formation enthalpies by 0.05 eV per atom and volumes by 1.5% on average. Its competing phases and elements may have used any of our builds. Put on one zero, their energies agreed within 0.13 meV per atom in nine of ten, but about one magnetic run in fifty ended in another state."}, "notes": ["A learned potential took the relaxation's first steps, and DFT finished it. No distortion of lower symmetry was looked for, except any that an order of spins or orbitals brings, so the crystal may be unstable against one.", "The hull is built from a list of measured and predicted phases of these elements, in the same method. Most of those were relaxed by a learned potential and then loosely by DFT, which in a few left the potential's cell as it was.", "In our tests the cohesive energies of 22 transition metals missed by 0.4 eV per atom on average, and a compound carries its elements' errors in proportion.", "The states at the Fermi level are averaged over about 0.1 eV.", "A label such as Sc1 counts that element's sites, in the structure's order.", "The formation energy is relative to hcp Sc (ferromagnetic in r²SCAN, unlike the real metal; the moments lower that metal by about 40 meV per Sc atom), fcc Ag and hcp Zn.", "Our list of phases has no other structure of this formula, so none was compared."], "values": {"formation_energy_eV_per_atom": -0.34, "energy_above_hull_meV_per_atom": 38, "cohesive_energy_eV_per_atom": 2.9, "band_gap_eV": 0.0, "states_at_fermi_level_per_eV_per_atom": 0.58, "unenhanced_sommerfeld_coefficient_mJ_per_K2_per_mol_of_atoms": 1.37, "density_g_per_cm3": 6.17, "volume_Å3_per_atom": 17.67, "magnetic_order": "none", "dimensions_of_bonding": 3, "is_polar": true, "nearest_neighbours_Å": {"Zn–Zn": 2.49, "Ag–Zn": 2.57, "Sc–Zn": 2.95}, "neighbours": {"Sc1": "10 Zn (2 at 2.95, 4 at 2.97 and 4 at 2.98 Å), 2 Ag at 3.02 Å and 2 Sc at 3.16 Å", "Sc2": "8 Zn (2 at 2.98, 4 at 3.00 and 2 at 3.07 Å), 4 Ag at 2.99 Å and 2 Sc at 3.16 Å", "Ag": "3 Zn (2 at 2.57 and 1 at 2.59 Å), 6 Sc (4 at 2.99 and 2 at 3.02 Å) and 2 Ag at 3.16 Å", "Zn1": "4 Zn (2 at 2.50 and 2 at 3.16 Å), 1 Ag at 2.59 Å and 6 Sc (2 at 2.95 and 4 at 3.00 Å)", "Zn2": "3 Zn (1 at 2.49 and 2 at 3.16 Å), 2 Ag at 2.57 Å and 6 Sc (4 at 2.97 and 2 at 3.07 Å)", "Zn3": "5 Zn (1 at 2.49, 2 at 2.50 and 2 at 3.16 Å) and 6 Sc at 2.98 Å"}, "lowest_mixture_of_other_formulas": [{"formula": "ScZn2", "space_group": "P6/mmm", "share_of_atoms": 0.75, "formation_energy_eV_per_atom": -0.407, "structure_is_by_analogy": true}, {"formula": "ScAg2", "space_group": "I4/mmm", "share_of_atoms": 0.25, "formation_energy_eV_per_atom": -0.292, "structure_is_from": "the Materials Project"}], "energy_above_that_mixture_meV_per_atom": 38}, "structure": {"cell": {"a": 3.165, "b": 4.378, "c": 7.653}, "sites": [["Sc", "1a", 0, 0, 0], ["Sc", "1b", 0, 0.5, 0.5036], ["Ag", "1c", 0.5, 0, 0.3365], ["Zn", "1c", 0.5, 0, 0.6752], ["Zn", "1d", 0.5, 0.5, 0.1598], ["Zn", "1d", 0.5, 0.5, 0.8343]], "relaxed_in": "r²SCAN", "before_relaxation": {"source": "a guess, made by putting other elements into a known structure and scaling its cell", "space_group": "Pmm2", "cell": {"a": 3.129, "b": 4.512, "c": 7.812}, "sites": [["Sc", "1a", 0, 0, 0], ["Sc", "1b", 0, 0.5, 0.4851], ["Ag", "1c", 0.5, 0, 0.3264], ["Zn", "1c", 0.5, 0, 0.6574], ["Zn", "1d", 0.5, 0.5, 0.1601], ["Zn", "1d", 0.5, 0.5, 0.8247]]}}, "notes_on_the_results": {"notes": ["No lower state came from starting with parallel or opposed spins."]}, "run_times": {"relaxation_and_ground_state": ["The learned potential PET-MAD, first guess at the structure, which DFT may not use (6 atoms): 16 s on 4 vCPUs (AMD EPYC).", "r²SCAN single point, 10 runs: from 10 s (6 atoms, 336 k-points, light settings) to 41 s (6 atoms, 840 k-points) on 4 vCPUs (Intel Xeon), summing to 3.8 min.", "r²SCAN single point, 2 runs (12 atoms, 144 k-points, spin-polarised, light settings): 9 to 14 s each on 16 vCPUs (AMD EPYC).", "r²SCAN relaxation (6 atoms, 336 k-points, 5 steps): 44 s on 4 vCPUs (Intel Xeon).", "r²SCAN relaxation (6 atoms, 840 k-points, 5 steps): 12 s on 16 vCPUs (AMD EPYC).", "r²SCAN single point with band energies (6 atoms, 420 k-points, bands at 354 k-points): 8 s on 16 vCPUs (AMD EPYC).", "Together these used 31 vCPU-minutes."]}}